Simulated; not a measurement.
{"formula": "Ru3Se8", "space_group": "R-3", "property": "orbital make-up of the electronic states", "method": {"name": "r²SCAN, with Löwdin's projections of the states", "program": "our DFT code", "known_error": "In our tests on 61 crystals, our DFT code and VASP agreed within 0.05 eV on a centre and 1 point on a share nine times in ten, but another choice of orbitals often changes a share by 10 to 60% of itself, and typically moves a centre by 0.1 eV, or by 0.3 for an early metal's d and 0.7 for a metal's p."}, "notes": ["Our DFT code projects the states on free atoms' orbitals, made orthogonal by Löwdin's method, and our own script averages over energy, so counts and shares are approximate.", "A shell's centre is the mean energy of the middle 80% of its filled states, over all its element's atoms, and its marks are the means around their 10% and 90% points. Its count includes its share of the bonds, so a formally empty shell has one too.", "Energies are from the Fermi level, and states are counted down to −12 eV, or −17 for Se 4p. A shell may have gaps between its marks, so its centre is a mean and needn't be a level. Weight in a distant band can pull a mark far out, and the centre too.", "Densities of states are of both spins, and are converged to about 5%, except beside narrow peaks and in dips. Those at the Fermi level are averaged over about 0.1 eV, so beside a steep edge they take in its tail.", "The rest of the states lies in shells that aren't named, such as most elements' outer s, or in no orbital, as between the atoms. Most metals' empty p shells aren't projected on, so their neighbours' counts and shares take in part of that weight.", "These states are calculated without spin–orbit coupling, which would split Se 4p."], "caution": "The crystal's structure or ground state is in some doubt; see the notes after the results.", "structure": {"cell": {"a": 8.59, "c": 10.222}, "sites": [["Ru", "9d", 0.5, 0, 0.5], ["Se", "6c", 0, 0, 0.121], ["Se", "18f", 0.014, 0.2665, 0.3705]], "relaxed_in": "r²SCAN", "starting_structure": "a calculated one, made by putting other elements into a structure from the Materials Project or the Crystallography Open Database and relaxing it with the learned potential PET-OMat"}, "values": {"filled_shells": {"Ru 4d": {"electrons_per_atom": 7.1, "centre_eV": -2.21, "lower_mark_eV": -5.1, "upper_mark_eV": -0.7}, "Se 4p": {"electrons_per_atom": 4.1, "centre_eV": -3.82, "lower_mark_eV": -6.5, "upper_mark_eV": -1.0}}, "states_at_the_fermi_level_per_eV_per_atom": 0.5, "mean_states_per_eV_per_atom_in_ranges_from_the_fermi_level": {"−1.5 to 0 eV": 0.86, "−0.3 to 0 eV": 0.49, "0 to 0.3 eV": 0.52, "0 to 1.5 eV": 0.19}, "shares_at_the_fermi_level_percent": {"Se 4p": 50, "Ru 4d": 45, "the rest": 5}, "states_at_the_fermi_level_per_eV_per_atom_of_its_element": {"Ru 4d": 0.83, "Se 4p": 0.35}}, "ground_state": {"method": "r²SCAN", "program": "our DFT code", "energy_above_hull_meV_per_atom": 67, "magnetic_order": "antiferromagnetic", "kind_of_order_is_decided_in_this_method": false}, "notes_on_the_results": {"notes": ["Within 1.5 eV of the Fermi level the density of states, per eV and atom and averaged over about 0.1 eV, is highest (1.29) at −0.90 eV. It stays above half of that from −2.43 to −0.58 eV, which reaches beyond those 1.5 eV. Unaveraged, it is under 0.002, as in a gap or a very light band, from about +0.48 to +0.78 eV.", "The remaining notes are on the crystal's structure and ground state.", "The magnetic order is undecided, since the lowest states are too close to rank with confidence. DFT often gives a metal weak moments that the real one lacks, so this one's may not be real."]}, "run_times": {"this_property": ["Our DFT code, r²SCAN single point with density of states (22 atoms, 120 k-points, 704-point k-mesh for the density of states, spin-polarised): 4.9 min on 16 vCPUs (AMD EPYC)."]}}